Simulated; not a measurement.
{"formula": "InBr3", "space_group": "C2/m", "property": "band gap", "method": {"name": "HSE06, without phonons or spin–orbit coupling, but for the values that name the coupling", "program": "dft", "known_error": "In our tests on 31 oxides and halides of Zn, Cd, Ga, In, Ge, Sn or Sb, HSE06's gap was nearly always narrower than the measured one, by 0.55 eV on average."}, "notes": ["Coordinates of k are in the reciprocal axes of the conventional cell."], "structure": {"cell": {"a": 6.729, "b": 11.648, "c": 6.683, "beta": 109.16}, "sites": [["In", "4g", 0, 0.1665, 0], ["Br", "4i", 0.2321, 0, 0.2477], ["Br", "8j", 0.2474, 0.173, 0.7556]], "relaxed_in": "r²SCAN+rVV10", "starting_structure": "a measured one from the Crystallography Open Database"}, "values": {"band_gap_eV": 3.68, "gap_type": "indirect", "valence_top_at": "zone-boundary point k = (0, 1, 0)", "conduction_bottom_at": "Γ", "least_direct_gap_eV": 3.76, "least_direct_gap_at": "Γ", "band_gap_with_spin_orbit_eV": 3.64}, "ground_state": {"method": "r²SCAN+rVV10", "program": "dft", "energy_above_hull_meV_per_atom": 0, "band_gap_eV": 3.01, "magnetic_order": "none"}, "notes_on_the_results": {"notes": ["The gap with spin–orbit coupling is HSE06's, less the 0.04 eV that the coupling takes from the gap in r²SCAN on this structure."]}, "run_times": {"this_property": ["HSE06 single point with band energies (8 atoms, 3×3×3 k-mesh, bands at 7 k-points): 13 s on 16 vCPUs (AMD EPYC).", "r²SCAN single point, 2 runs (8 atoms): 8 s (36 k-points) and 14 s (180 k-points) on 4 vCPUs (AMD EPYC).", "r²SCAN single point with band energies, 2 runs (8 atoms, 36 k-points): 8 s (bands at 10 k-points) and 13 s (bands at 68 k-points) on 4 vCPUs (AMD EPYC).", "r²SCAN+SOC single point with band energies (8 atoms, 36 k-points, with a search for the band edges over many further k-points): 11 s on 16 vCPUs (AMD EPYC).", "Together these used 9.3 vCPU-minutes.", "Of these, the runs added for a study of the band edges with spin–orbit coupling (methods run: r²SCAN, r²SCAN+SOC) used 5.8 vCPU-minutes.", "A calculation may also rest on runs that weren't added for it."]}}